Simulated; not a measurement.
{"material": "amorphous Mg₀.₈P₀.₂O₁.₃ on InAs", "family": "amorphous insulators on silicon, germanium and other cubic channels", "design": {"channel": "InAs", "host": "Mg", "guest": "P", "share": 0.2, "nitrogen": 0}, "what": "one cell of amorphous Mg₀.₈P₀.₂O₁.₃", "formula": "Mg40O65P10", "method": "Quenched from the melt with the learned potential PET-MAD, which also gave the vibrations, and relaxed with its cell in r²SCAN (our DFT code). The gap with vibrations is from one snapshot, so its difference from the gap at rest is noisy. A gap is at Γ. It passes over one filled level for every 20 anions, and up to as many empty ones that are spread over fewer than ten atoms. The optical permittivity is from r²SCAN in VASP.", "check_against_measurements": {"summary": "This method failed its check, against internal photoemission from one group on 12 channels and photoemission from seven groups on silicon. Between channels, a change in the insulator's conduction edge over the channel's valence edge was 0.68 eV off (root mean square), where 0.5 was allowed and predicting no change gives 0.70. A change of insulator was 0.69 eV off for electrons, against 0.64, and 0.87 for holes, against 0.92. Without silica, both were about twice as far off as predicting no change. Against internal photoemission, the conduction edges of insulators other than silica lay 0.5 eV too low on silicon, on average, and 0.5 eV too high on germanium. Barriers for holes were 0.7 eV too high on average, and Al₂O₃'s and HfO₂'s on silicon 0.9 to 2.3 eV too high. Nine of the alloy channels weren't compared, SiGe among them. The channel's gap, which the barrier for electrons subtracts, is unchecked, as are the density, the permittivity and the bonds.", "properties": {}}, "caveats": ["By our own rule, a cell is partly crystallised if its cations' strongest Bragg peak is over half a perfect crystal's. Glassy ones have 0.15 to 0.4 of it, and some lie between.", "The hybrid's gaps of these glasses can miss those of real films by about 2 eV either way. Silica's is 9.9 eV against a measured 8.9 (Afanas'ev and Stesmans, 2000)."], "quench_ps": 14.4, "partly_crystallised": false, "density_g_cm3": 2.762, "optical_permittivity_zz": 2.56, "gap_ev": {"r2scan": 3.808, "hse06": 4.864, "dielectric_dependent_pbe0": 6.963, "dielectric_dependent_pbe0_with_vibrations": 6.71}, "cations": {"Mg": {"anions_around": 4.55, "median_bond_angstrom": 2.025}, "P": {"anions_around": 4.0, "median_bond_angstrom": 1.542}}, "largest_force_left_ev_angstrom": 0.009, "structure_from_learned_potential": {"lattice_angstrom": [[11.156, 0.0, 0.0], [0.0, 11.156, 0.0], [0.0, 0.0, 11.156]], "sites_fractional": [["O", 0.7494, 0.9453, 0.1174], ["O", 0.6377, 0.6111, 0.6685], ["P", 0.8175, 0.6798, 0.4477], ["O", 0.4693, 0.3575, 0.8193], ["Mg", 0.3652, 0.3371, 0.5262], ["Mg", 0.1413, 0.4347, 0.0729], ["Mg", 0.0706, 0.6281, 0.3693], ["Mg", 0.4596, 0.4531, 0.9789], ["O", 0.9698, 0.2703, 0.5604], ["P", 0.0878, 0.2418, 0.6218], ["O", 0.1596, 0.6095, 0.5166], ["Mg", 0.6281, 0.7054, 0.8116], ["P", 0.4782, 0.1969, 0.3569], ["O", 0.6822, 0.1749, 0.0816], ["Mg", 0.0677, 0.0261, 0.6968], ["Mg", 0.0539, 0.1417, 0.2291], ["Mg", 0.5512, 0.6562, 0.5196], ["O", 0.9226, 0.8182, 0.9619], ["O", 0.0596, 0.6705, 0.8156], ["Mg", 0.2492, 0.9025, 0.8153], ["O", 0.4065, 0.6954, 0.1275], ["Mg", 0.5907, 0.0149, 0.1605], ["O", 0.3678, 0.9517, 0.9426], ["Mg", 0.5264, 0.9613, 0.841], ["O", 0.3629, 0.7233, 0.5998], ["O", 0.2697, 0.4155, 0.3915], ["Mg", 0.5512, 0.6079, 0.1952], ["P", 0.085, 0.875, 0.3128], ["O", 0.1748, 0.767, 0.2878], ["O", 0.8979, 0.1669, 0.2949], ["O", 0.47, 0.2229, 0.6398], ["O", 0.9017, 0.9636, 0.6994], ["O", 0.7162, 0.675, 0.1488], ["Mg", 0.8087, 0.5765, 0.7067], ["O", 0.329, 0.9099, 0.4935], ["O", 0.7832, 0.8105, 0.4209], ["O", 0.0377, 0.4087, 0.3789], ["O", 0.0856, 0.3265, 0.9496], ["O", 0.738, 0.3258, 0.5466], ["Mg", 0.4414, 0.809, 0.2713], ["Mg", 0.6485, 0.3158, 0.1785], ["Mg", 0.6314, 0.1917, 0.5573], ["P", 0.1573, 0.4072, 0.3149], ["Mg", 0.6938, 0.2081, 0.9091], ["O", 0.478, 0.2009, 0.2184], ["O", 0.5064, 0.5884, 0.8813], ["O", 0.1667, 0.2974, 0.2265], ["O", 0.2525, 0.1016, 0.0685], ["Mg", 0.0901, 0.511, 0.65], ["O", 0.7613, 0.3627, 0.8707], ["Mg", 0.3321, 0.58, 0.4641], ["Mg", 0.9969, 0.844, 0.8038], ["Mg", 0.5068, 0.5074, 0.7233], ["O", 0.6915, 0.9398, 0.772], ["O", 0.9406, 0.4578, 0.7324], ["O", 0.055, 0.1995, 0.7498], ["O", 0.2761, 0.7295, 0.871], ["O", 0.7527, 0.3981, 0.2945], ["Mg", 0.7505, 0.8233, 0.242], ["Mg", 0.7175, 0.5084, 0.9742], ["O", 0.7788, 0.6429, 0.8724], ["Mg", 0.1751, 0.7798, 0.5517], ["O", 0.0987, 0.9851, 0.8747], ["Mg", 0.2364, 0.3498, 0.8606], ["O", 0.8805, 0.6612, 0.5669], ["O", 0.58, 0.8224, 0.931], ["O", 0.2066, 0.879, 0.0783], ["O", 0.2185, 0.5193, 0.801], ["Mg", 0.8396, 0.313, 0.6896], ["O", 0.7805, 0.1474, 0.7577], ["O", 0.534, 0.1431, 0.8419], ["O", 0.5921, 0.8917, 0.2901], ["Mg", 0.9317, 0.3956, 0.9056], ["Mg", 0.0262, 0.9292, 0.0438], ["O", 0.8989, 0.5026, 0.0487], ["O", 0.1797, 0.3454, 0.6238], ["Mg", 0.2334, 0.7007, 0.1361], ["O", 0.7251, 0.0401, 0.5735], ["O", 0.3105, 0.3817, 0.0268], ["O", 0.5882, 0.4572, 0.095], ["P", 0.3066, 0.9738, 0.0653], ["Mg", 0.8753, 0.3006, 0.4005], ["Mg", 0.8217, 0.5389, 0.2086], ["Mg", 0.8317, 0.0987, 0.1456], ["Mg", 0.2427, 0.0504, 0.4474], ["Mg", 0.0855, 0.1491, 0.9366], ["Mg", 0.6546, 0.4317, 0.4391], ["O", 0.4043, 0.9194, 0.71], ["O", 0.4467, 0.4888, 0.5624], ["O", 0.3507, 0.1784, 0.4054], ["P", 0.1803, 0.6319, 0.8703], ["Mg", 0.4383, 0.7308, 0.9621], ["O", 0.7018, 0.6036, 0.4352], ["O", 0.9, 0.6362, 0.3423], ["Mg", 0.3219, 0.2473, 0.135], ["O", 0.1448, 0.1279, 0.5647], ["O", 0.1482, 0.0011, 0.3077], ["O", 0.1364, 0.8689, 0.6863], ["O", 0.5174, 0.3202, 0.4031], ["O", 0.9909, 0.0983, 0.0728], ["Mg", 0.9338, 0.6485, 0.958], ["P", 0.445, 0.2268, 0.7766], ["O", 0.1553, 0.5228, 0.2329], ["O", 0.5413, 0.8424, 0.5484], ["O", 0.4618, 0.6528, 0.3603], ["Mg", 0.7455, 0.8141, 0.0004], ["O", 0.0503, 0.8479, 0.4418], ["O", 0.567, 0.1059, 0.408], ["Mg", 0.6502, 0.9367, 0.4468], ["P", 0.7761, 0.0194, 0.7013], ["P", 0.4108, 0.8518, 0.5897], ["O", 0.4028, 0.9606, 0.1633], ["O", 0.3149, 0.1989, 0.8052], ["O", 0.9857, 0.8727, 0.2199], ["O", 0.1509, 0.6041, 0.0049]]}, "structure_after_r2scan": {"lattice_angstrom": [[11.062, -0.006, -0.056], [-0.006, 11.236, -0.069], [-0.056, -0.069, 11.23]], "sites_fractional": [["O", 0.7507, 0.9285, 0.1305], ["O", 0.6335, 0.5915, 0.6705], ["P", 0.799, 0.6707, 0.4405], ["O", 0.4504, 0.3607, 0.8208], ["Mg", 0.3632, 0.3464, 0.5245], ["Mg", 0.1179, 0.447, 0.0534], ["Mg", 0.0239, 0.6103, 0.4229], ["Mg", 0.4354, 0.4542, 0.9813], ["O", 0.0103, 0.2964, 0.5172], ["P", 0.1055, 0.2481, 0.6019], ["O", 0.1458, 0.5964, 0.5417], ["Mg", 0.6299, 0.6907, 0.811], ["P", 0.4806, 0.2077, 0.3537], ["O", 0.6788, 0.1499, 0.0881], ["Mg", 0.0706, 0.0442, 0.7001], ["Mg", 0.0597, 0.128, 0.245], ["Mg", 0.5406, 0.6338, 0.522], ["O", 0.9215, 0.8266, 0.9495], ["O", 0.0639, 0.6788, 0.8055], ["Mg", 0.254, 0.9142, 0.8117], ["O", 0.4098, 0.6976, 0.125], ["Mg", 0.5912, 0.0108, 0.1772], ["O", 0.375, 0.9625, 0.9409], ["Mg", 0.5255, 0.9719, 0.8403], ["O", 0.3365, 0.7466, 0.5815], ["O", 0.2549, 0.4234, 0.3952], ["Mg", 0.5294, 0.5921, 0.2067], ["P", 0.1175, 0.8511, 0.3128], ["O", 0.2402, 0.7853, 0.297], ["O", 0.9023, 0.1501, 0.3045], ["O", 0.4723, 0.2336, 0.6394], ["O", 0.8966, 0.9844, 0.7032], ["O", 0.7028, 0.6388, 0.1451], ["Mg", 0.8053, 0.5642, 0.7025], ["O", 0.387, 0.9389, 0.4847], ["O", 0.765, 0.8007, 0.4335], ["O", 0.0273, 0.4442, 0.3424], ["O", 0.0677, 0.3153, 0.9386], ["O", 0.7599, 0.3145, 0.5207], ["Mg", 0.4254, 0.8039, 0.2795], ["Mg", 0.667, 0.3198, 0.1349], ["Mg", 0.6316, 0.199, 0.5514], ["P", 0.1568, 0.4197, 0.2991], ["Mg", 0.6919, 0.1984, 0.9188], ["O", 0.4714, 0.2167, 0.2191], ["O", 0.5112, 0.585, 0.8928], ["O", 0.1599, 0.2959, 0.2326], ["O", 0.2547, 0.1065, 0.071], ["Mg", 0.0921, 0.5007, 0.6723], ["O", 0.7401, 0.3612, 0.9632], ["Mg", 0.3135, 0.5866, 0.4658], ["Mg", 0.0018, 0.8584, 0.8009], ["Mg", 0.4914, 0.5058, 0.7302], ["O", 0.7148, 0.9978, 0.8326], ["O", 0.9298, 0.4462, 0.7359], ["O", 0.0345, 0.2135, 0.7139], ["O", 0.2839, 0.7362, 0.8552], ["O", 0.7675, 0.3876, 0.2686], ["Mg", 0.7253, 0.7937, 0.2316], ["Mg", 0.6746, 0.5323, 0.9937], ["O", 0.7796, 0.6227, 0.8699], ["Mg", 0.1582, 0.7639, 0.5745], ["O", 0.102, 0.9982, 0.8731], ["Mg", 0.2242, 0.3404, 0.8535], ["O", 0.8779, 0.6368, 0.5495], ["O", 0.5862, 0.8246, 0.9087], ["O", 0.2176, 0.8835, 0.0712], ["O", 0.2179, 0.5209, 0.8076], ["Mg", 0.8777, 0.3017, 0.6508], ["O", 0.7864, 0.1833, 0.7499], ["O", 0.5321, 0.1527, 0.8392], ["O", 0.5837, 0.8787, 0.2968], ["Mg", 0.908, 0.3958, 0.9156], ["Mg", 0.0371, 0.9158, 0.0498], ["O", 0.9442, 0.5121, 0.0515], ["O", 0.1993, 0.345, 0.6352], ["Mg", 0.2364, 0.6896, 0.1455], ["O", 0.6944, 0.0376, 0.6072], ["O", 0.2873, 0.3782, 0.0171], ["O", 0.5497, 0.4473, 0.108], ["P", 0.3141, 0.9808, 0.0637], ["Mg", 0.8851, 0.2995, 0.3778], ["Mg", 0.8407, 0.5292, 0.1954], ["Mg", 0.8324, 0.0836, 0.1587], ["Mg", 0.2633, 0.0496, 0.4474], ["Mg", 0.091, 0.1451, 0.9674], ["Mg", 0.6733, 0.4163, 0.4099], ["O", 0.4076, 0.9226, 0.7091], ["O", 0.4214, 0.5023, 0.5745], ["O", 0.3542, 0.1884, 0.4066], ["P", 0.185, 0.6418, 0.8658], ["Mg", 0.4441, 0.7375, 0.9641], ["O", 0.6878, 0.5887, 0.4312], ["O", 0.8776, 0.6427, 0.3299], ["Mg", 0.3168, 0.2599, 0.1359], ["O", 0.1623, 0.1303, 0.5606], ["O", 0.145, 0.9875, 0.3292], ["O", 0.1329, 0.8872, 0.6807], ["O", 0.5215, 0.3264, 0.4139], ["O", 0.9952, 0.0781, 0.0907], ["Mg", 0.9293, 0.6553, 0.9555], ["P", 0.439, 0.2304, 0.7732], ["O", 0.183, 0.5201, 0.2098], ["O", 0.5498, 0.8152, 0.5722], ["O", 0.4512, 0.6442, 0.3642], ["Mg", 0.7511, 0.8722, 0.9685], ["O", 0.0648, 0.7983, 0.4268], ["O", 0.5741, 0.1144, 0.395], ["Mg", 0.6339, 0.9251, 0.4566], ["P", 0.7756, 0.0477, 0.7204], ["P", 0.4183, 0.8567, 0.5881], ["O", 0.4103, 0.9687, 0.1612], ["O", 0.3101, 0.1904, 0.7963], ["O", 0.0346, 0.8264, 0.2069], ["O", 0.1581, 0.623, 0.9984]]}, "run_times": ["r²SCAN and HSE06 on the channel's crystal in our DFT code (8 atoms): 52 s on 16 vCPUs (AMD EPYC).", "melt, quench and vibrations of the glass with PET-MAD, 6 runs (115 atoms): 2,788 to 2,899 s each on 4 vCPUs (AMD EPYC).", "r²SCAN relaxation of the glass in our DFT code, 6 runs (115 atoms): 151 to 711 s each on 16 vCPUs (AMD EPYC, Intel Xeon).", "levels of the glass in our DFT code, once with HSE06 and twice with dielectric-dependent PBE0, 6 runs (115 atoms): 219 to 520 s each on 16 vCPUs (AMD EPYC, Intel Xeon).", "melt and quench of the insulator on the channel with PET-MAD, 10 runs (284 atoms): 658 to 1,553 s each on 16 vCPUs (AMD EPYC, Intel Xeon).", "r²SCAN relaxation of the stack in our DFT code, 10 runs (284 atoms): 300 to 1,364 s each on 16 vCPUs (AMD EPYC, Intel Xeon)."]}